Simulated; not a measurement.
{"formula": "CrCoP", "space_group": "Pnma", "property": "surface energy and work function", "of": {"face": "(2 1 0)", "terminations": ["P, with Cr at 0.21 Å beneath it as cut", "P, with Cr at 0.22 Å beneath it as cut"]}, "method": {"name": "r²SCAN on a slab", "program": "dft", "known_error": "In our r²SCAN tests on four faces of Fe and Ni, work functions were 0.25 to 1.0 eV too low, and Fe's mean surface energy matched measurement; other magnets' are untested."}, "notes": ["Those differ slightly, which adds to the error of any difference between the runs, and can by itself fail a check.", "The slab was started in the crystal's magnetic order, and no other was tried at the face.", "The surface stress is rough: in our test on one face of a metal, it went from 0.8 to 1.9 N/m with the mesh and the thickness.", "The moments are sizes, for each element's outermost atoms, however deep those lie. Each is within a sphere whose radius is about 0.4 of its atom's shortest bond, so a change in that bond at the face changes the value by that alone.", "The cut breaks 19.6 Cr–Co (2.66 to 2.80 Å), 13.1 Co–P (2.21 to 2.24 Å), 13.1 Cr–P (2.47 to 2.56 Å), 3.3 Co–Co (2.56 to 2.64 Å) and 3.3 Cr–Cr (2.85 to 2.91 Å) bonds per nm², for the two new faces together.", "The slab's two sides differ, so its energy and stress are their means, and any pair of numbers is in the order of the terminations.", "The slab is bare and stoichiometric. A learned potential (PET-OMat) chose its cut and starting positions, from which r²SCAN relaxed it, with its middle held. A reconstruction may have been missed, and no other thickness was tried.", "The remaining notes are on the crystal's structure and ground state.", "r²SCAN can give a metal moments that are too large, or that the real one lacks, and can choose the wrong order.", "r²SCAN's large moments on Cr made several metals' volumes over 5% too large in our tests."], "caution": "The crystal's structure or ground state is in some doubt; see the notes after the results.", "values": {"mean_surface_energy_J_per_m2": 1.74, "work_function_eV": [4.65, 4.57], "mean_tensile_surface_stress_averaged_over_directions_N_per_m": 1.6, "outer_atoms_move_out_from_slab_middle_A": [{"P": 0.03}, {"P": 0.03}], "moment_within_spheres_of_topmost_atoms_μB": [{"Cr": 3.04, "Co": {"least": 0.59, "greatest": 1.03}}, {"Cr": 2.95, "Co": 1.04}], "their_moment_within_spheres_in_the_crystal_μB": [{"Cr": 2.62, "Co": {"least": 0.02, "greatest": 0.56}}, {"Cr": {"least": 2.57, "greatest": 2.87}, "Co": 0.35}]}, "structure": {"cell": {"a": 5.872, "b": 3.518, "c": 6.667}, "sites": [["Cr", "4c", 0.0258, 0.25, 0.1698], ["Co", "4c", 0.1441, 0.25, 0.5659], ["P", "4c", 0.2714, 0.25, 0.8757]], "relaxed_in": "r²SCAN", "starting_structure": "a calculated one from the Materials Project", "slab": {"atoms": 60, "thickness_A": 11.3, "surface_cell": {"a": 6.67, "b": 9.17, "gamma": 90.3}}}, "ground_state": {"method": "r²SCAN", "program": "dft", "energy_above_hull_meV_per_atom": 0, "magnetic_order": "ferrimagnetic", "kind_of_order_is_decided_in_this_method": false}, "notes_on_the_results": {"notes": ["The remaining notes are on the crystal's structure and ground state.", "The magnetic order is undecided, since the lowest states are too close to rank with confidence.", "In its magnetic order, a distortion strains the crystal by up to 0.4% and shifts atoms by up to 0.06 Å, which is averaged out in the structure that is given."]}, "run_times": {"this_property": ["The learned potential PET-OMat, first guess at the structure, which DFT may not use (12 atoms): 13 s on 4 vCPUs (AMD EPYC).", "The learned potential PET-OMat, screening and relaxations of candidate slabs, 3 runs (at most 96 atoms): from 61 s (1 face) to 4.0 min (13 faces) on 16 vCPUs, summing to 6.0 min.", "r²SCAN relaxation in a fixed cell, 4 runs (spin-polarised, cell with vacuum, 6 steps): from 2.2 min (24 atoms, 66 k-points) to 10 min (60 atoms, 24 k-points) on 16 vCPUs (AMD EPYC), summing to 21 min.", "r²SCAN single point (60 atoms, 54 k-points, spin-polarised, cell with vacuum): 5.7 min on 32 vCPUs (AMD EPYC).", "r²SCAN single point, 8 runs (spin-polarised): from 1.8 min (12 atoms, 1,600 k-points) to 5.3 min (48 atoms, 72 k-points, cell with vacuum) on 16 vCPUs (AMD EPYC), summing to 23 min.", "r²SCAN relaxation in a fixed cell (24 atoms, 77 k-points, spin-polarised, cell with vacuum, 5 steps): 9.1 min on 16 vCPUs (AMD EPYC).", "Together these used 19 vCPU-hours.", "These runs were for 5 cuts of its faces together."]}}